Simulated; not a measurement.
{"formula": "C10H6N8", "space_group": "P2_1/c", "property": "orbital make-up of the electronic states", "method": {"name": "r²SCAN+rVV10, with Löwdin's projections of the states", "program": "our DFT code", "known_error": "In our tests on 61 crystals, our DFT code and VASP agreed within 0.05 eV on a centre and 1 point on a share nine times in ten, but another choice of orbitals often changes a share by 10 to 60% of itself, and typically moves a centre by 0.1 eV, or by 0.3 for an early metal's d and 0.7 for a metal's p."}, "notes": ["Our DFT code projects the states on free atoms' orbitals, made orthogonal by Löwdin's method, and our own script averages over energy, so counts and shares are approximate.", "A shell's centre is the mean energy of the middle 80% of its filled states, over all its element's atoms, and its marks are the means around their 10% and 90% points. Its count includes its share of the bonds, so a formally empty shell has one too.", "Energies are from the valence-band top, and states are counted down to −12 eV. A shell may have gaps between its marks, so its centre is a mean and needn't be a level. Weight in a distant band can pull a mark far out, and the centre too.", "The shares of the highest filled and the lowest empty state are means over any states that are degenerate with them. Those within 0.3 eV can differ, since a flatter band nearby can outweigh that state.", "The rest of the states lies in shells that aren't named, such as most elements' outer s, or in no orbital, as between the atoms."], "caution": "Some of these results are doubtful; see the notes after them.", "structure": {"cell": {"a": 3.67, "b": 10.077, "c": 13.058, "beta": 96.42}, "sites": [["C", "4e", 0.0778, 0.1058, 0.4522], ["C", "4e", 0.173, 0.2271, 0.3966], ["C", "4e", 0.2144, 0.0492, 0.8897], ["C", "4e", 0.3499, 0.0579, 0.7948], ["C", "4e", 0.3876, 0.1844, 0.7555], ["H", "4e", 0.1741, 0.5462, 0.4259], ["H", "4e", 0.4316, 0.5291, 0.2542], ["H", "4e", 0.4933, 0.2002, 0.6819], ["N", "4e", 0.107, 0.6193, 0.9655], ["N", "4e", 0.1255, 0.1566, 0.9416], ["N", "4e", 0.1864, 0.5112, 0.9168], ["N", "4e", 0.2991, 0.2073, 0.3058]], "relaxed_in": "r²SCAN+rVV10", "starting_structure": "a measured one from the Crystallography Open Database"}, "values": {"filled_shells": {"C 2p": {"electrons_per_atom": 2.5, "centre_eV": -5.67, "lower_mark_eV": -10.4, "upper_mark_eV": -1.7}, "H 1s": {"electrons_per_atom": 0.7, "centre_eV": -6.2, "lower_mark_eV": -10.6, "upper_mark_eV": -3.2}, "N 2p": {"electrons_per_atom": 3.4, "centre_eV": -4.34, "lower_mark_eV": -10.0, "upper_mark_eV": -0.7}}, "shares_within_0.3_eV_of_the_valence_band_top_percent": {"N 2p": 73, "C 2p": 9, "H 1s": 1, "the rest": 17}, "shares_within_0.3_eV_of_the_conduction_band_bottom_percent": {"N 2p": 90, "C 2p": 7, "the rest": 3}, "shares_of_the_highest_filled_state_percent": {"N 2p": 72, "C 2p": 10, "H 1s": 2, "the rest": 17}, "shares_of_the_lowest_empty_state_percent": {"N 2p": 77, "C 2p": 20, "the rest": 3}}, "ground_state": {"method": "r²SCAN+rVV10", "program": "our DFT code", "energy_above_hull_meV_per_atom": 359, "magnetic_order": "none"}, "notes_on_the_results": {"notes": ["What a shell has below the lowest energy that is counted, as in the 2s bands of N, O and F, is left out, so its count can be short. That limit may run through a band here, so the marks and centres of C 2p, H 1s and N 2p may depend on it.", "The remaining notes are on the crystal's structure and ground state.", "Its volume ends 6% smaller than in the measured structure from which it began. The calculation leaves out thermal and zero-point expansion.", "In our tests on crystals of molecules, so narrow a gap in r²SCAN+rVV10 was typically 25 to 40% narrower than HSE06's, which may itself be too narrow."]}, "run_times": {"this_property": ["Our DFT code, r²SCAN+rVV10 single point with density of states (48 atoms, 63 k-points, 450-point k-mesh for the density of states): 81 s on 16 vCPUs (Intel Xeon)."]}}